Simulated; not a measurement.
{"formula": "Sr3BiTe4", "space_group": "I4/mmm", "property": "electric field gradients and quadrupole couplings", "method": {"name": "r²SCAN+rVV10", "program": "dft", "known_error": "In our tests on 74 crystals, 83 quadrupole couplings of various elements lay typically 10% from the measured ones, and within 25% four times in five, though small ones can be far off."}, "notes": ["The gradients are for atoms at rest. Vzz is the tensor's principal value of largest size. A coupling is the size of eQVzz/h, for the isotope's tabulated quadrupole moment Q (Stone, IAEA, INDC(NDS)-0833, 2021, and for Bi arXiv:2503.19488). A site's number counts its element's sites in the structure's order. The gradients are calculated with harder PAW data than usual, which can change the gradients at elements other than Bi by about a tenth.", "Spin–orbit coupling is left out, which can move the gradients at and beside Bi and Te. In our tests it moved some heavy elements' by next to nothing, and Bi's in Bi₂Se₃ by over half."], "structure": {"cell": {"a": 6.652, "c": 13.127}, "sites": [["Sr", "2a", 0, 0, 0], ["Sr", "4d", 0, 0.5, 0.25], ["Bi", "2b", 0, 0, 0.5], ["Te", "4c", 0, 0.5, 0], ["Te", "4e", 0, 0, 0.2565]], "relaxed_in": "r²SCAN+rVV10", "starting_structure": "a calculated one from the Alexandria database"}, "values": {"sites": {"Sr1": {"Vzz_1e21_V_per_m2": 2.12, "asymmetry": 0.0, "isotope": "87Sr", "quadrupole_coupling_size_MHz": 15.6, "highest_NQR_line_MHz": 2.6}, "Sr2": {"Vzz_1e21_V_per_m2": -1.08, "asymmetry": 0.0, "isotope": "87Sr", "quadrupole_coupling_size_MHz": 7.95, "highest_NQR_line_MHz": 1.32}, "Bi": {"Vzz_1e21_V_per_m2": 89.4, "asymmetry": 0.0, "Vzz_axis": "along c (towards a neighbouring Te)", "isotope": "209Bi", "quadrupole_coupling_size_MHz": 913, "highest_NQR_line_MHz": 152}, "Te1": {"Vzz_1e21_V_per_m2": 36.8, "asymmetry": 0.05}, "Te2": {"Vzz_1e21_V_per_m2": 19.7, "asymmetry": 0.0}}}, "ground_state": {"method": "r²SCAN+rVV10", "program": "dft", "energy_above_hull_meV_per_atom": 78, "magnetic_order": "none"}, "notes_on_the_results": {"notes": ["By Löwdin's projections, Bi's p orbital along the axis of Vzz holds 0.68 electrons, and the two across it 1.04 each on average. These counts move charge from anions to cations, so they compare only between sites with like neighbours, and to about 0.03 electron. In our tests such counts followed large changes of a gradient, but not always those of about 10%.", "At Sr1, Sr2, Te1 and Te2, a coarser mesh of k-points may change the gradient by up to a quarter, or by 0.04 × 10²¹ V/m² where it is small."]}, "run_times": {"this_property": ["r²SCAN+rVV10 single point with electric field gradients, 2 runs (8 atoms, 800 eV cutoff): 42 s (800 k-points) and 51 s (1,600 k-points) on 16 vCPUs (Intel Xeon).", "r²SCAN+rVV10 single point (8 atoms, 392 k-points): 67 s on 4 vCPUs (Intel Xeon).", "Together these used 29 vCPU-minutes."]}}